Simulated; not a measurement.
{"formula": "Cu2V2O7", "space_group": "C2/m", "property": "band gap", "method": {"name": "HSE06, without phonons or spin–orbit coupling", "program": "dft", "known_error": "In our tests on nine magnetic oxides of copper, HSE06's gap was always wider than the measured one, by 1.4 eV on average."}, "notes": ["HSE06's band edges were sought on its k-mesh, at points where the ground state's bands lie at or near their edges, and where its own levels pointed to a narrower gap. So a place that symmetry doesn't fix is usually taken from those bands, and is only rough.", "Excitations within a partly filled d shell can absorb light far below this gap.", "Coordinates of k are in the reciprocal axes of the conventional cell.", "The remaining notes are on the crystal's structure and ground state.", "r²SCAN can choose the wrong magnetic order, or give one to a crystal that really has none."], "caution": "The crystal's structure or ground state is in some doubt; see the notes after the results.", "values": {"band_gap_eV": 3.43, "gap_type": "indirect", "valence_top_at": "near k = (0.58, 0, −0.43)", "conduction_bottom_at": "near k = (0.27, 0, 0.08)", "least_direct_gap_eV": 3.53, "least_direct_gap_at": "near k = (0.27, 0, 0.08)", "sizes_of_the_largest_moments_within_atomic_spheres_μB": {"Cu": 0.75}}, "measured": ["Measured on Cu2V2O7 (phase not stated): band gap 2.2 eV (sonication-assisted sol-gel synthesis).", "Measured on Cu2V2O7 (C2/c): band gap 2.22 eV (powder, diffuse reflectance).", "Measured on Cu2V2O7 (phase not stated): band gap 2.2 eV (sonication-assisted sol-gel sample).", "Measured on Cu2V2O7 (Fdd2): ordered moment 0.93 μB (for Cu, neutron diffraction).", "Measured on Cu2V2O7 (Fdd2): ordered moment 0.84 μB (for Cu, 5 K, neutron powder diffraction)."], "structure": {"cell": {"a": 7.612, "b": 8.167, "c": 5.103, "beta": 113.43}, "sites": [["Cu", "4g", 0, 0.3199, 0], ["V", "4i", 0.1993, 0, 0.4105], ["O", "2c", 0, 0, 0.5], ["O", "4i", 0.4013, 0, 0.7348], ["O", "8j", 0.1895, 0.1677, 0.2164]], "relaxed_in": "r²SCAN", "starting_structure": "a calculated one from the Alexandria database"}, "ground_state": {"method": "r²SCAN", "program": "dft", "energy_above_hull_meV_per_atom": 15, "band_gap_eV": 1.38, "magnetic_order": "antiferromagnetic"}, "notes_on_the_results": {"notes": ["The remaining notes are on the crystal's structure and ground state.", "The crystal lies 15 meV per atom above another structure of this formula, a measured one (COD 9009357) in space group C2/c."]}, "run_times": {"this_property": ["HSE06 single point with band energies (11 atoms, 60 k-points, bands at 7 k-points, spin-polarised): 53 s on 16 vCPUs (AMD EPYC)."]}}